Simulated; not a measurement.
{"material": "amorphous B₃₀Si₂₆Mg₂₄P₂₀ oxide", "family": "silicate glasses and oxynitrides", "design": {"base": "Si", "second": "B", "second_percent": 30, "third": "P", "third_percent": 20, "fourth": "Mg", "fourth_percent": 24, "nitrogen": 0}, "nominal_atomic_percent": {"B": 11.07, "Mg": 8.86, "O": 63.1, "P": 7.38, "Si": 9.59}, "method": "The learned potential PET-MAD-S 1.6 cooled 6 melts of about 98 atoms (starting temperature 3400 to 4100 K) at 93 to 110 K/ps, with its pressure corrected to DFT's, to 45% of their starting temperature, and then to 300 K in a few ps. r²SCAN+rVV10 then relaxed each glass's atoms and volume at 0 K. Springs kept the hot anions from pairing. So fast a quench leaves more disorder than a real glass has, and the composition may really crystallise or unmix. VASP then calculated the cells in r²SCAN+rVV10 at one k-point, without spin. A cell counts as relaxed if no force is over 0.15 eV/Å. A learned potential proposes how the ions follow a strain or a field, and directions in which it slides are pinned. That can leave one cell's modulus a fifth too high. The moduli are Voigt's averages, an upper bound. Neighbours are counted within 1.32 times the cation's usual distance to its three nearest anions, and their means are over the cations. The mean bond length averages each kind of bond's median. The formation energy is from the elements' crystals and molecules, whose runs had their own cutoff and k-meshes, with no correction. The electrons' responses are plain r²SCAN's. The spectrum is of independent electrons on a finer mesh, with the empty bands raised by HSE06's shift. Tauc's line is fitted where α is 30,000 to 200,000 per cm, and no gap is given where it ends well below the cells' lowest transitions. The index is at 633 nm, from ε∞ in a finite field, with that spectrum's dispersion.", "check_against_measurements": {"summary": "Against measurements on dense films and bulk glasses of oxides and oxynitrides, this method's mean error, and its root-mean-square error in a change, were: density 1% low and 5% (45 cases); Young's modulus 18% low and 21% (29 cases); index 1% high and 3% (34 cases); dielectric constant κ 3% low and 37% (76 cases); Tauc gap 13% low and 23% (31 cases, and 1 with no value). Over amorphous materials of all sorts, they were 1% high and 2% for 50 bond lengths, and 1% high and 13% for 53 coordination numbers. No formation energy or thermal conductivity was compared.", "properties": {"density": {"bar": "met", "least_change_taken_as_resolved": "12%"}, "Young's modulus": {"bar": "missed, with an error in a change of 21% (23% among films), against a bar of 11% and 64% for predicting no change", "least_change_taken_as_resolved": "26%"}, "refractive index": {"bar": "missed, with an error in a change of 4.1% among films, against a bar of 3.5% and 19% for predicting no change", "least_change_taken_as_resolved": "7%"}, "dielectric constant κ": {"bar": "missed, with an error in a change of 37% (45% among films), against a bar of 15% and 90% for predicting no change", "least_change_taken_as_resolved": "57%"}, "Tauc gap": {"bar": "missed, with an error in a change of 23%, against a bar of 9% and 39% for predicting no change", "least_change_taken_as_resolved": "26%"}, "mean bond length": {"bar": "missed, with an error in a change of 2.7% among films, against a bar of 2% and 22% for predicting no change", "least_change_taken_as_resolved": "4%"}, "mean coordination number": {"bar": "missed, with an error in a change of 13% (15% among films), against a bar of 10% and 69% for predicting no change", "least_change_taken_as_resolved": "17%"}}}, "density_g_per_cm3": {"mean": 2.338, "standard_error": 0.044, "cells": 6}, "youngs_modulus_gpa": {"mean": 56.288, "standard_error": 2.412, "cells": 6}, "refractive_index": {"mean": 1.504, "standard_error": 0.013, "cells": 4}, "static_dielectric_constant": {"mean": 4.654, "standard_error": 0.216, "cells": 4}, "tauc_gap_ev": {"mean": 7.295, "standard_error": 0.066, "cells": 4}, "mean_coordination": {"mean": 3.935, "standard_error": 0.031, "cells": 6}, "mean_bond_length_angstrom": {"mean": 1.667, "standard_error": 0.006, "cells": 6}, "formation_energy_ev_per_atom": {"mean": -2.719, "standard_error": 0.005, "cells": 6}, "reuss_lower_bound_on_youngs_modulus_gpa": 45.887, "neighbours": {"B": {"O": {"number": 3.077, "median_distance_angstrom": 1.375}}, "Mg": {"O": {"number": 4.885, "median_distance_angstrom": 2.029}}, "O": {"B": {"number": 0.539, "median_distance_angstrom": 1.375}, "Mg": {"number": 0.685, "median_distance_angstrom": 2.029}, "P": {"number": 0.464, "median_distance_angstrom": 1.534}, "Si": {"number": 0.615, "median_distance_angstrom": 1.621}}, "P": {"O": {"number": 4.0, "median_distance_angstrom": 1.534}}, "Si": {"O": {"number": 4.0, "median_distance_angstrom": 1.621}}}, "spectrum": {"note": "Near and below the gap it includes the defect states that so fast a quench leaves.", "photon_energy_ev": [6.3, 6.8, 7.3, 7.8, 8.3, 8.8, 9.3, 9.8, 10.3], "epsilon_2": [0.004, 0.013, 0.042, 0.086, 0.197, 0.378, 0.751, 1.231, 1.513]}, "notes_on_the_results": {"remarks": ["HSE06's highest filled and lowest empty levels at Γ, which may be a defect's, lie 6.25, 5.73, 6.31, 5.84 eV apart in the cells. It puts the six levels on each side of the gap 1.13 eV further apart, on average, than r²SCAN does.", "Tauc's line is fitted to the cells' mean r²SCAN spectrum of independent electrons, raised by that much, where α is 30,000 to 200,000 cm⁻¹. α first reaches 10,000 cm⁻¹ at 7.35 eV and 100,000 cm⁻¹ at 8.90 eV.", "The cells' own indices are 1.486, 1.541, 1.500, 1.489, and those cells' mean density is 2.341 g/cm³."]}, "run_times": ["melt and quench on the learned potential PET-MAD-S 1.6 (with VASP's single points, to correct its pressure), 6 runs (96 to 100 atoms): 7,151 to 9,500 s each on 4 vCPUs (AMD EPYC).", "r²SCAN+rVV10 relaxation in VASP, 6 runs (96 to 100 atoms): 223 to 1,225 s each on 16 vCPUs (AMD EPYC).", "r²SCAN response to a field in VASP, 4 runs (96 to 100 atoms): 1,282 to 2,221 s each on 16 vCPUs (AMD EPYC).", "r²SCAN response to a field in VASP (again, by damped steps, as the Born charges had missed their sum rule), 2 runs (100 atoms): 1,286 to 2,002 s each on 16 vCPUs (AMD EPYC).", "r²SCAN+rVV10 force constants in VASP, 4 runs (96 to 100 atoms): 493 to 678 s each on 16 vCPUs (AMD EPYC).", "r²SCAN+rVV10 elastic constants in VASP, 6 runs (96 to 100 atoms): 718 to 1,944 s each on 16 vCPUs (AMD EPYC).", "HSE06 levels in VASP, 4 runs (96 to 100 atoms): 91 to 187 s each on 16 vCPUs (AMD EPYC, Intel Xeon).", "r²SCAN optical spectrum in VASP, 4 runs (96 to 100 atoms): 372 to 898 s each on 16 vCPUs (AMD EPYC, Intel Xeon)."]}